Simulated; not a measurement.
{"formula": "CaThV2O8", "space_group": "I-4m2", "property": "refractive index and optical absorption", "method": {"name": "r²SCAN by independent particles, moved to HSE06's gap, without excitons, local fields, phonons or spin–orbit coupling", "program": "dft", "known_error": "In our tests on 54 crystals with direct gaps over 1.2 eV, it missed the refractive index measured below the gap by 3% on average, while Abbe numbers were about a quarter too high, and absorption near the edge was often only half the measured."}, "notes": ["The onsets share the error of HSE06's gap. In our tests on 35 oxides of early transition metals to which it gave over 4 eV, HSE06's gap was always wider than the measured one, mostly an edge of absorption, by 1.0 eV on average.", "The remaining notes are on the crystal's structure and ground state.", "In our tests on thirteen oxides of pentavalent V, the gap in r²SCAN was from 13% narrower than the measured one to 30% wider, and more often wider."], "structure": {"cell": {"a": 7.279, "c": 6.424}, "sites": [["Ca", "2a", 0, 0, 0], ["Th", "2c", 0, 0.5, 0.25], ["V", "2b", 0, 0, 0.5], ["V", "2d", 0, 0.5, 0.75], ["O", "8i", 0.1834, 0, 0.6657], ["O", "8i", 0.3215, 0, 0.0768]], "relaxed_in": "r²SCAN", "starting_structure": "a calculated one, made by putting other elements into a structure from the Materials Project or the Crystallography Open Database and relaxing it with the learned potential PET-OMat"}, "values": {"refractive_index_at_long_wavelengths": 2.02, "electronic_permittivity": 4.06, "refractive_index_at_589_nm": 2.07, "refractive_index_at_589_nm_by_polarisation": {"across c": 2.01, "along c": 2.19}, "birefringence_at_long_wavelengths": 0.167, "birefringence_at_589_nm": 0.182, "abbe_number": 27, "onset_of_direct_absorption_at_1_per_μm_eV": 4.77, "onset_above_band_gap_eV": 0.21, "onset_of_direct_absorption_at_10_per_μm_eV": 5.16, "direct_absorption_at_589_nm_per_μm": 0, "efficiency_of_an_ideal_solar_cell_0.5_μm_thick_by_direct_absorption_percent": 0.0}, "ground_state": {"method": "r²SCAN", "program": "dft", "energy_above_hull_meV_per_atom": 0, "magnetic_order": "none"}, "notes_on_the_results": {"notes": ["Every transition is moved up by 1.13 eV, which makes the least direct gap 4.56 eV, as in HSE06. That is also its band gap.", "The transition across r²SCAN's least direct gap, at Γ, is forbidden or nearly so: its Kane energy 2|p|²/m is under 0.01 eV. The first transition at that point whose mean Kane energy is 1 eV or more lies 0.49 eV higher.", "Some polarisation reaches 1 per μm at 4.76 eV, and at 4.97 eV all of them do, a spread of 0.21 eV. By axis, it is first reached at 4.76 eV across c and 4.97 eV along c.", "Up to 12 eV, the mean ε₂, smoothed by 0.1 eV, has peaks of 5.6 at 5.6 eV, 5.8 at 7.9 eV and 5.9 at 8.7 eV."]}, "run_times": {"this_property": ["HSE06 single point with band energies (12 atoms, 3×3×3 k-mesh, bands at 5 k-points): 15 s on 16 vCPUs (Intel Xeon).", "r²SCAN single point with independent-particle optics (12 atoms, 5×5×5 k-mesh, 112 bands, k·p interpolation between the k-points): 81 s on 4 vCPUs (Intel Xeon).", "r²SCAN single point with independent-particle optics (12 atoms, 5×5×5 k-mesh, 1 k-point for the optics, 47 empty bands): 25 s on 4 vCPUs (Intel Xeon).", "Together these used 11 vCPU-minutes."]}}